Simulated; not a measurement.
{"formula": "Nb4Fe2N", "space_group": "Fd-3m", "property": "surface energy and work function", "of": {"face": "(1 1 1)", "terminations": ["3 Fe, with 3 Nb at 0.11 Å beneath it as cut", "3 Nb, with NbN3 at 0.40 Å beneath it as cut"]}, "method": {"name": "r²SCAN on a slab", "program": "dft", "known_error": "In our r²SCAN tests on four faces of Fe and Ni, work functions were 0.25 to 1.0 eV too low, and Fe's mean surface energy matched measurement; other magnets' are untested."}, "notes": ["The slab was started in the crystal's magnetic order, and no other was tried at the face.", "The surface stress is rough: in our test on one face of a metal, it went from 0.8 to 1.9 N/m with the mesh and the thickness.", "The moments are sizes, for each element's outermost atoms, however deep those lie. Each is within a sphere whose radius is about 0.4 of its atom's shortest bond, so a change in that bond at the face changes the value by that alone.", "The cut breaks 25.4 Nb–Fe (2.52 to 3.05 Å), 25.4 Nb–Nb (3.04 to 3.11 Å) and 5.1 Nb–N (2.18 Å) bonds per nm², for the two new faces together.", "The slab's two sides differ, so its energy and stress are their means, and any pair of numbers is in the order of the terminations.", "The slab is bare and stoichiometric. A learned potential (PET-OMat) chose its cut and starting positions, from which r²SCAN relaxed it, with its middle held. A reconstruction may have been missed, and no other thickness was tried.", "The remaining notes are on the crystal's structure and ground state.", "r²SCAN can give a metal moments that are too large, or that the real one lacks, and can choose the wrong order."], "structure": {"origin_choice": 2, "cell": {"a": 11.687}, "sites": [["Nb", "16c", 0, 0, 0], ["Nb", "48f", 0.4403, 0.125, 0.125], ["Fe", "32e", 0.2065, 0.2065, 0.2065], ["N", "16d", 0.5, 0.5, 0.5]], "relaxed_in": "r²SCAN", "starting_structure": "a calculated one from the Materials Project", "slab": {"atoms": 56, "thickness_A": 13.5, "surface_cell": {"a": 8.26, "b": 8.26, "gamma": 120.0}}}, "values": {"mean_surface_energy_J_per_m2": 2.48, "work_function_eV": [4.21, 3.69], "mean_tensile_surface_stress_averaged_over_directions_N_per_m": 2.8, "outer_atoms_move_out_from_slab_middle_A": [{"Fe": 0.09}, {"Nb": -0.25}], "moment_within_spheres_of_topmost_atoms_μB": [{"Fe": 2.86}, {"Fe": 2.46}], "their_moment_within_spheres_in_the_crystal_μB": [{"Fe": 2.53}, {"Fe": 2.53}]}, "ground_state": {"method": "r²SCAN", "program": "dft", "energy_above_hull_meV_per_atom": 0, "magnetic_order": "ferromagnetic"}, "run_times": {"this_property": ["The learned potential PET-OMat, first guess at the structure, which DFT may not use (28 atoms): 7 s on 4 vCPUs (Intel Xeon).", "The learned potential PET-OMat, screening and relaxations of candidate slabs, 3 runs (at most 96 atoms): from 71 s (1 face) to 3.0 min (4 faces) on 16 vCPUs, summing to 5.6 min.", "r²SCAN relaxation in a fixed cell, 5 runs (spin-polarised, cell with vacuum): from 2.4 min (56 atoms, 25 k-points, 7 steps) to 12 min (84 atoms, 20 k-points, 6 steps) on 16 vCPUs (AMD EPYC), summing to 32 min.", "r²SCAN single point, 8 runs (spin-polarised): from 2.2 min (28 atoms, 490 k-points) to 11 min (84 atoms, 35 k-points, cell with vacuum) on 16 vCPUs, summing to 35 min.", "Together these used 19 vCPU-hours.", "These runs were for 5 cuts of its faces together."]}}